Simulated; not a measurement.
{"formula": "Cd3O2(SO4)", "space_group": "P-1", "property": "band gap", "method": {"name": "HSE06, without phonons or spin–orbit coupling, but for the values that name the coupling", "program": "dft", "known_error": "In our tests on 31 oxides and halides of Zn, Cd, Ga, In, Ge, Sn or Sb, HSE06's gap was nearly always narrower than the measured one, by 0.55 eV on average."}, "notes": ["Coordinates of k are in the reciprocal axes of the conventional cell."], "caution": "The crystal's structure or ground state is in some doubt; see the notes after the results.", "values": {"band_gap_eV": 3.16, "gap_type": "indirect", "valence_top_at": "zone-boundary point k = (0, 0.5, 0.5)", "conduction_bottom_at": "Γ", "least_direct_gap_eV": 3.29, "least_direct_gap_at": "Γ", "band_gap_with_spin_orbit_eV": 3.15}, "structure": {"cell": {"a": 6.984, "b": 6.954, "c": 6.889, "alpha": 61.36, "beta": 90.02, "gamma": 75.17}, "sites": [["Cd", "2i", 0.1542, 0.0429, 0.1408], ["Cd", "2i", 0.2714, 0.5002, 0.1608], ["Cd", "2i", 0.3184, 0.9915, 0.6563], ["S", "2i", 0.2147, 0.5336, 0.6615], ["O", "2i", 0.0963, 0.7672, 0.4915], ["O", "2i", 0.0836, 0.4257, 0.8245], ["O", "2i", 0.1807, 0.865, 0.9506], ["O", "2i", 0.343, 0.136, 0.3023], ["O", "2i", 0.2993, 0.393, 0.5578], ["O", "2i", 0.3795, 0.5479, 0.7869]], "relaxed_in": "r²SCAN", "starting_structure": "a calculated one from the Open Quantum Materials Database"}, "ground_state": {"method": "r²SCAN", "program": "dft", "energy_above_hull_meV_per_atom": 0, "band_gap_eV": 2.07, "magnetic_order": "none"}, "notes_on_the_results": {"notes": ["The gap with spin–orbit coupling is HSE06's, less the 0.01 eV that the coupling takes from the gap in r²SCAN on this structure.", "The remaining notes are on the crystal's structure and ground state.", "The crystal's relaxation moved far from the starting structure."]}, "run_times": {"this_property": ["HSE06 single point with band energies (20 atoms, 48 k-points, bands at 4 k-points): 62 s on 16 vCPUs (Intel Xeon).", "r²SCAN+SOC single point with band energies (20 atoms, 48 k-points, with a search for the band edges over many further k-points): 43 s on 16 vCPUs (Intel Xeon).", "Together these used 28 vCPU-minutes.", "Of these, the runs added for a study of the band edges with spin–orbit coupling (methods run: r²SCAN+SOC) used 11 vCPU-minutes.", "A calculation may also rest on runs that weren't added for it."]}}